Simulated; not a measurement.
{"formula": "YZrCo4", "space_group": "F-43m", "property": "Bader charges", "method": {"name": "r²SCAN, with Bader's analysis of the density", "program": "our DFT code", "known_error": "In our tests on over 100 crystals, our DFT code's and VASP's mean charges of an element differed by 0.01 e in the median, and by about 0.3 e at most, in perchlorates, where our DFT code's match a calculation with all the electrons."}, "notes": ["A Bader charge is not an oxidation state: in a salt it's usually smaller, and in an alloy it also counts how the atoms share the space.", "Our own script averages the atoms' charges, and gives any maximum of the density on a bond between two like atoms of a non-metal or metalloid to those atoms.", "Electrons between the atoms, as in an electride, count as an atom's unless the density has a maximum there.", "The remaining notes are on the crystal's structure and ground state.", "r²SCAN puts the magnetic metals Cr, Fe and Co too low in energy beside many of their compounds, so one that has been made can seem unstable, most of all where that element is among its competing phases.", "r²SCAN can give a metal moments that are too large, or that the real one lacks, and can choose the wrong order."], "values": {"mean_charges_e": {"Y": 1.46, "Zr": 1.35, "Co": -0.7}, "mean_basin_volumes_Å3": {"Y": 13.7, "Zr": 14.6, "Co": 14.8}}, "structure": {"cell": {"a": 7.047}, "sites": [["Y", "4a", 0, 0, 0], ["Zr", "4c", 0.25, 0.25, 0.25], ["Co", "16e", 0.6247, 0.6247, 0.6247]], "relaxed_in": "r²SCAN", "starting_structure": "a calculated one from the Alexandria database"}, "ground_state": {"method": "r²SCAN", "program": "our DFT code", "energy_above_hull_meV_per_atom": 77, "magnetic_order": "ferrimagnetic"}, "run_times": {"this_property": ["Our DFT code, r²SCAN single point with Bader charges (6 atoms, 1,024 k-points, spin-polarised): 47 s on 4 vCPUs (AMD EPYC)."]}}